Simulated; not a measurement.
{"property": "adsorption energy", "adsorbate": "thiophene", "adsorbate_name": "thiophene", "adsorbate_formula": "C4H4S", "surface": "bare Cu₂O(111)", "series": ["Adsorption of aromatic rings on bare Cu₂O(111), changing the ring", "Adsorption of thiophene on bare oxides, changing the oxide"], "definition": "The energy of the slab with one adsorbate, less those of the relaxed clean slab and the free adsorbate, so that a negative one means binding. It has no zero-point, thermal or spin–orbit term.", "method": "Plane-wave PAW DFT, with a dipole correction and Gaussian smearing of 0.01 eV, extrapolated to none. r²SCAN+rVV10 relaxed the slabs at a cutoff of 570 eV with the Γ point. rev-vdW-DF2, RPBE-D3, HSE06-D3 and ωB97M-V are self-consistent single points on those structures, at 510 eV (570 for ωB97M-V). D3 is the dftd3 library's, with zero damping for RPBE and Becke–Johnson damping for HSE06. The free adsorbate is in a box, at Γ, relaxed from a conformer that the learned potential OrbMol chose. The DFT code's cutoffs are the middle of a smooth edge, and its single points have its search for lower electronic states. The slab's runs have no spin, and that with the adsorbate was tested for a magnetic state.", "slab": "The slab was cut from the bulk crystal, with 4 trilayers, of which the lowest 2 are held. Its back is bare and relaxed. Its cell has 32 O and 64 Cu, and one adsorbate on one side, which is 0.81 per nm².", "search": "The learned potential PET-MAD with D3 and another learned potential proposed poses from 240 starts and 64 further moves. DFT took a few steps in 10 trials, and went on to relax 4. The search was for the whole molecule, and didn't look for its reactions, whose products may lie much lower. Starts were put in contact, so a barrier may lie between the gas and a structure here.", "known_errors": "Against 25 measured energies of small molecules on bare MgO, TiO₂ and ZnO, r²SCAN+rVV10 passed our check. It missed them by 0.12 eV on average (20% of their mean), always binding too strongly, and changes between like cases by 0.08 eV (23%). The other methods' errors in the energies were 9% in rev-vdW-DF2, 17% in RPBE-D3, 24% in HSE06-D3 and 19% in ωB97M-V. None of those adsorbates had S, so this case counts as unchecked. In 76 adsorptions of molecules on silicon and, less often, its oxide and nitride, mostly weak ones, the mean differences from our values corrected to CCSD(T) were 8% (0.05 eV) for r²SCAN+rVV10, 10% for rev-vdW-DF2, 12% for ωB97M-V, 15% for RPBE-D3 and 17% for HSE06-D3. In 70 random cases, two searches that were at least as thorough as this one differed by over 0.05 eV in five (by up to 1.2 eV, or about 50%), and in a sixth only one of them found a minimum with the molecule whole. So a lower structure is missed in a few per cent or more. In 25 cases, 1.3 to 2 times the area moved the energy by 0.02 eV on average (1%), and 0.19 at most. In 27 cases on nine crystalline faces, a slab half as thick again moved it by 0.01 eV on average (1%) and 0.08 at most, but on rutile TiO₂(110) the thickness moved it by up to 0.3 eV (12%).", "notes": ["This is the stoichiometric face, whose singly bonded Cu have sunk sideways, 1.6 Å from their sites, and move easily. A face without them may be more stable, and wasn't tried.", "Relaxed again without the adsorbate, the slab ended 0.11 eV below its first form in r²SCAN+rVV10, and the energies count from that lower one. The search was then made again on the lowered slab, and its counts are of that second one."], "adsorption_energy_eV": {"r²SCAN+rVV10": -1.39, "rev-vdW-DF2": -1.15, "RPBE-D3": -1.44, "HSE06-D3": -1.48, "ωB97M-V": -1.43}, "agreement": "The 5 functionals agree on the sign. They span 0.33 eV, or 24% of r²SCAN+rVV10's value.", "log10_of_the_desorption_rate_per_s": {"about": "Only an estimate, which takes the binding energy for the barrier. Its prefactor of 1e16 per second is assumed, and could be off by two or three powers of ten. Each 0.1 eV of error in the energy is about another, and r²SCAN+rVV10 mostly binds too strongly, so the true rate is probably higher, and may lie outside the range. A reaction may come first.", "150 °C": {"r²SCAN+rVV10": -1, "range_over_the_functionals": [-2, 2]}, "300 °C": {"r²SCAN+rVV10": 4, "range_over_the_functionals": [3, 6]}}, "in_r²SCAN+rVV10": {"geometry": {"about": "A bond here is a distance within 0.4 Å of the sum of two covalent radii, or 0.3 Å with H.", "binding": "2 of its C are each bonded to 1 Cu of the surface.", "bonds_to_the_surface": {"adsorbate C (which had bonds to 1 C, 1 H and 1 S) to surface Cu (which had bonds to 1 O)": {"ang": [2.07], "bond_index_ICOBI": [0.26]}, "adsorbate C (which had bonds to 2 C and 1 H) to surface Cu (which had bonds to 1 O)": {"ang": [2.12], "bond_index_ICOBI": [0.24]}}, "height_of_its_lowest_C_over_the_outermost_O_ang": 1.63, "its_most_changed_bonds_free_and_adsorbed_ang": {"C–C": [[1.368, 1.404], [1.417, 1.432], [1.368, 1.363]], "S–C": [[1.709, 1.732], [1.709, 1.715]]}, "largest_move_in_the_slab_but_for_H_ang": {"Cu": 1.06}, "shortest_distance_to_its_periodic_images_ang": 7.61}, "parts_of_the_energy_eV": {"straining_the_slab": 0.52, "straining_the_adsorbate": 0.13, "joining_the_two_in_those_shapes": -2.04}, "rVV10's_term_within_the_whole_eV": -0.42, "bader_charges_e": {"net_on_the_adsorbate's_atoms": 0.06, "at_its_closest_bonds_before_and_after": {"adsorbate C (which had bonds to 1 C, 1 H and 1 S)": [-0.24, -0.31], "adsorbate C (which had bonds to 2 C and 1 H)": [0.01, -0.1], "surface Cu (which had bonds to 1 O)": [0.33, 0.56]}}, "dipole_of_the_free_adsorbate_debye": 0.51, "shift_of_the_vacuum_level_on_adsorption_eV": -0.63, "other_relaxed_structures": [{"binding": "Its S is bonded to 1 Cu of the surface.", "closest_bonds": ["adsorbate S (which had bonds to 2 C) to surface Cu (which had bonds to 1 O), 2.18 Å"], "energy_from_the_same_zero_eV": -1.33}], "structure": {"about": "In Å, from the slab's nearest atom, with z along the outward normal.", "cell_ang": [[11.965, 0.0, 0.0], [-5.982, 10.362, 0.0], [0.0, 0.0, 30.0]], "adsorbate": ["C -0.25 -1.71 2.39", "C 0.48 -0.55 1.99", "C -0.34 0.59 1.96", "S -1.95 0.21 2.46", "C -1.56 -1.44 2.68", "H 0.18 -2.70 2.46", "H 1.56 -0.52 1.93", "H -0.04 1.63 1.93", "H -2.34 -2.14 2.94"], "nearest_atoms_of_the_slab": ["Cu 0.00 0.00 0.00", "O -0.51 3.18 0.32", "O 2.97 -1.34 0.22", "O -3.37 -2.07 0.34", "Cu 1.09 2.73 -0.42", "Cu 2.90 0.35 -0.43", "Cu 1.50 -2.17 -0.44", "Cu -2.00 2.38 -0.28", "O -0.05 -3.15 -0.68", "Cu -1.78 -2.59 -0.32", "Cu -3.54 -0.39 -0.33", "Cu -0.06 -4.94 -0.24", "O -3.51 1.42 -0.72", "O -0.40 0.20 -1.84"]}}, "orbital_levels_from_the_vacuum_eV": {"about": "A thin slab's edges differ from a thick crystal's, and may be those of either face. An empty level within 1.2 eV of the vacuum is left out.", "r²SCAN+rVV10": {"free_adsorbate": {"highest_filled": -6.04}, "clean_slab_on_the_mesh": {"highest_filled": -5.04, "lowest_empty": -4.18}, "with_the_adsorbate_on_the_mesh": {"highest_filled": -4.42, "lowest_empty": -3.51, "shares_of_those_on_the_adsorbate": [0.0, 0.01]}}, "HSE06": {"free_adsorbate": {"highest_filled": -6.53}, "clean_slab_on_the_mesh": {"highest_filled": -5.63, "lowest_empty": -3.61}, "with_the_adsorbate_on_the_mesh": {"highest_filled": -5.03, "lowest_empty": -2.95, "shares_of_those_on_the_adsorbate": [0.0, 0.01]}}}, "runs_below": "They are those on the slab with its adsorbate, and any that ran out of memory. The references' had like inputs, and are left out with their warnings. The first steps were stopped after six on purpose, which the DFT code can call a failure.", "run_times": ["relaxations with a learned potential, and not DFT, 2 runs (105 atoms): 40 to 44 s each on one shared H100.", "search for poses with the learned potential PET-MAD-S 1.6.0 and D3, 2 runs (105 atoms): 1,233 to 1,412 s each on 16 vCPUs (AMD EPYC).", "r²SCAN+rVV10 first steps from several poses in the DFT code, 6 runs (105 atoms): 211 to 1,221 s each on 8 vCPUs (AMD EPYC, Intel Xeon).", "r²SCAN+rVV10 relaxation, 8 runs (105 atoms): 78 to 916 s each on 8 vCPUs (AMD EPYC, Intel Xeon).", "r²SCAN+rVV10 single point, 6 runs (105 atoms): 492 to 1,369 s each on 8 vCPUs (AMD EPYC, Intel Xeon).", "rev-vdW-DF2 and RPBE single points (105 atoms): 63 s on 8 vCPUs (AMD EPYC).", "HSE06 single point (105 atoms): 597 s on 8 vCPUs (AMD EPYC).", "run in the DFT code that needed more memory: 1,705 s on 8 vCPUs (Intel Xeon).", "ωB97M-V single point (105 atoms): 2,491 s on 16 vCPUs (Intel Xeon)."]}